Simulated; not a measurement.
{"formula": "Sc2CoAs", "space_group": "P2_1/m", "property": "orbital make-up of the electronic states", "method": {"name": "r²SCAN, with Löwdin's projections of the states", "program": "our DFT code", "known_error": "In our tests on 61 crystals, our DFT code and VASP agreed within 0.05 eV on a centre and 1 point on a share nine times in ten, but another choice of orbitals often changes a share by 10 to 60% of itself, and typically moves a centre by 0.1 eV, or by 0.3 for an early metal's d and 0.7 for a metal's p."}, "notes": ["Our DFT code projects the states on free atoms' orbitals, made orthogonal by Löwdin's method, and our own script averages over energy, so counts and shares are approximate.", "A shell's centre is the mean energy of the middle 80% of its filled states, over all its element's atoms, and its marks are the means around their 10% and 90% points. Its count includes its share of the bonds, so a formally empty shell has one too.", "Energies are from the Fermi level, and states are counted down to −12 eV, or −17 for Sc 3d, As 4s and As 4p. A shell may have gaps between its marks, so its centre is a mean and needn't be a level. Weight in a distant band can pull a mark far out, and the centre too.", "Densities of states are of both spins, and are converged to about 5%, except beside narrow peaks and in dips. Those at the Fermi level are averaged over about 0.1 eV, so beside a steep edge they take in its tail.", "The rest of the states lies in shells that aren't named, such as most elements' outer s, or in no orbital, as between the atoms. Most metals' empty p shells aren't projected on, so their neighbours' counts and shares take in part of that weight.", "The d shell of Sc is wide enough to take in part of the neighbours' states, so its weight in the filled states and at the Fermi level can be too high.", "The remaining notes are on the crystal's structure and ground state.", "r²SCAN puts the magnetic metals Cr, Fe and Co too low in energy beside many of their compounds, so one that has been made can seem unstable, most of all where that element is among its competing phases."], "caution": "The crystal's structure or ground state is in some doubt; see the notes after the results.", "values": {"filled_shells": {"Sc 3d": {"electrons_per_atom": 1.9, "centre_eV": -1.98, "lower_mark_eV": -5.5, "upper_mark_eV": -0.6}, "Co 3d": {"electrons_per_atom": 8.0, "centre_eV": -1.56, "lower_mark_eV": -2.9, "upper_mark_eV": -0.7}, "As 4s": {"electrons_per_atom": 1.6, "centre_eV": -11.81, "lower_mark_eV": -12.2, "upper_mark_eV": -8.8}, "As 4p": {"electrons_per_atom": 4.1, "centre_eV": -3.87, "lower_mark_eV": -5.4, "upper_mark_eV": -1.2}}, "states_at_the_fermi_level_per_eV_per_atom": 0.27, "mean_states_per_eV_per_atom_in_ranges_from_the_fermi_level": {"−1.5 to 0 eV": 1.11, "−0.3 to 0 eV": 0.31, "0 to 0.3 eV": 0.43, "0 to 1.5 eV": 0.76}, "shares_at_the_fermi_level_percent": {"Sc 3d": 42, "Co 3d": 34, "As 4p": 11, "As 4s": 1, "the rest": 12}, "states_at_the_fermi_level_per_eV_per_atom_of_its_element": {"Sc 3d": 0.23, "Co 3d": 0.37, "As 4s": 0.009, "As 4p": 0.12}}, "structure": {"cell": {"a": 5.381, "b": 3.881, "c": 7.178, "beta": 111.03}, "sites": [["Sc", "2e", 0.207, 0.25, 0.4484], ["Sc", "2e", 0.227, 0.25, 0.9057], ["Co", "2e", 0.6431, 0.25, 0.2843], ["As", "2e", 0.6688, 0.25, 0.7895]], "relaxed_in": "r²SCAN", "starting_structure": "a calculated one from the Alexandria database"}, "ground_state": {"method": "r²SCAN", "program": "our DFT code", "energy_above_hull_meV_per_atom": 137, "magnetic_order": "antiferromagnetic"}, "notes_on_the_results": {"notes": ["Within 1.5 eV of the Fermi level the density of states, per eV and atom and averaged over about 0.1 eV, is highest (1.89) at −1.40 eV. It stays above half of that from −2.28 to −0.73 eV, which reaches beyond those 1.5 eV. Within 1.5 eV of the Fermi level it is lowest (0.24) at −0.10 eV.", "The remaining notes are on the crystal's structure and ground state.", "DFT often gives a metal weak moments that the real one lacks, so this one's may not be real."]}, "run_times": {"this_property": ["Our DFT code, r²SCAN single point with density of states (16 atoms, 180 k-points, 1,190-point k-mesh for the density of states, spin-polarised): 2.2 min on 16 vCPUs (AMD EPYC)."]}}